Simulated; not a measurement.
{"formula": "KCo(HCO2)3", "space_group": "P6_322", "property": "magnetic ground state among collinear orders", "method": {"name": "r²SCAN+U (U = 2.3 eV on Co)", "program": "dft", "known_error": "On oxides and halides with a U in our tests, it told rightly whether a magnet has a net moment or is an antiferromagnet in 158 of 184, missed measured ordered moments by 0.3 μB on average, and gave an order to 10 of 11 that really have none. Its competing phases and elements may have used one too. Put on one zero, their energies agreed within 0.13 meV per atom in nine of ten, but about one magnetic run in fifty ended in another state."}, "notes": ["The moments are spins alone, and a site's is that within a sphere whose radius is about 0.4 of its atom's shortest bond.", "In our tests on oxides, the gap in r²SCAN with a U missed measured ones by 0.5 eV on average, and was about as often too wide as too narrow."], "caution": "Some of these results are doubtful; see the notes after them.", "structure": {"cell": {"a": 7.049, "c": 8.442}, "sites": [["K", "2b", 0, 0, 0.25], ["Co", "2c", "1/3", "2/3", 0.25], ["H", "6g", 0.5946, 0, 0], ["C", "6g", 0.4389, 0, 0], ["O", "12i", 0.0993, 0.4049, 0.1105]], "relaxed_in": "r²SCAN+U (U = 2.3 eV on Co)", "starting_structure": "a measured one from the Crystallography Open Database"}, "values": {"magnetic_order": "antiferromagnetic", "kind_of_order_is_decided_in_this_method": true, "net_moment_μB_per_formula_unit": 0.0, "site_moments_μB": {"Co": [2.65, -2.65]}, "list_of_orders": [{"order": "the ground state's order (spins opposed in all of the Co–Co pairs at 5.86 Å and none at 7.05 Å)", "energy_meV_per_magnetic_atom": -5.2}, {"order": "spins opposed in 2/3 of the Co–Co pairs at 5.86 Å and 2/3 at 7.05 Å", "energy_meV_per_magnetic_atom": -3.5}, {"order": "spins opposed in half of the Co–Co pairs at 5.86 Å and none at 7.05 Å", "energy_meV_per_magnetic_atom": -2.6}, {"order": "spins opposed in half of the Co–Co pairs at 5.86 Å and 2/3 at 7.05 Å", "energy_meV_per_magnetic_atom": -2.6}, {"order": "parallel spins", "energy_meV_per_magnetic_atom": 0}]}, "ground_state": {"method": "r²SCAN+U", "program": "dft", "energy_above_hull_meV_per_atom": 120}, "notes_on_the_results": {"notes": ["By their coarse meshes of k-points, the list's energies can be several meV off.", "The lowest calculated mixture of competing phases rests on the fitted energy of Co, with which that metal's compounds are usually off by 0.1 eV for each of its atoms, and seldom by over 0.3. Alloys and other metal-rich compounds of Co are left out in r²SCAN+U, and one of them might lower the mixture.", "Spins are opposed in all of the Co–Co pairs at 5.86 Å and in none at 7.05 Å. The spins form alternating (001) layers, 4.2 Å apart.", "This is the lowest state found from seven collinear starts. The list's distances and energies, per Co, are from rougher runs with fewer k-points, on the structure relaxed from parallel spins. With the full k-points, and relaxed only where that promised a gain, this state lies 5.2 meV per Co below parallel spins. Relaxing this order promised next to no gain, so its structure is the one to which the parallel start relaxed. The list leaves out further states, from −1.7 up.", "The electrons with a U may settle in several states, and this is the lowest that a search found in this cell."]}}